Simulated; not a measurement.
{"formula": "KSe3", "space_group": "C2", "property": "lattice thermal conductivity", "of": {"temperature_K": 300}, "method": {"name": "harmonic phonons by finite displacements in r²SCAN+rVV10", "program": "Our DFT code for the forces and phonopy 4.13 for the interpolation, with our own scripts for the force constants and sums", "known_error": "In our tests of r²SCAN, 11 of 136 crystals with a measured structure had an imaginary mode, and in 7 crystals whose lowest mode was at 20i to 73i cm⁻¹, VASP's lay within 9 cm⁻¹ of it."}, "notes": ["Wavevectors q are in the reciprocal axes of the conventional cell."], "caution": "Some of these results are doubtful; see the notes after them.", "structure": {"cell": {"a": 11.207, "b": 5.376, "c": 8.107, "beta": 95.52}, "sites": [["K", "4c", 0.0728, 0, 0.2547], ["Se", "4c", 0.1349, 0.5089, 0.7045], ["Se", "4c", 0.1113, 0.4958, -0.0078], ["Se", "4c", 0.1966, 0.91, 0.6355]], "relaxed_in": "r²SCAN+rVV10", "starting_structure": "a calculated one from the Materials Project"}, "values": {"conductivity_W_per_m_K": null}, "ground_state": {"method": "r²SCAN+rVV10", "program": "our DFT code", "energy_above_hull_meV_per_atom": 67, "magnetic_order": "none"}, "notes_on_the_results": {"notes": ["No conductivity was calculated, since the Boltzmann equation needs every phonon to be real.", "There are imaginary modes at 2 of the 7 wavevectors that were calculated. The lowest calculated mode is 11i cm⁻¹ at q = (1/3, 0, 1/3). It has 87% of its kinetic energy on Se and 13% on K. Se moves furthest. So the crystal would probably distort at 0 K, unless zero-point motion prevents it. Heat can make such a structure stable, which harmonic phonons can't show.", "The remaining notes are on the crystal's structure and ground state.", "The crystal's relaxation moved far from the starting structure.", "Another structure of this formula, one built by analogy with a form of KS₃, in space group P2_1/c, lies 55 meV per atom below the crystal.", "At its size, the gap in r²SCAN+rVV10 is typically 20 to 40% too narrow, by our tests, and can be under half the real one."]}, "run_times": {"this_property": ["Our DFT code, r²SCAN+rVV10 single point, 124 runs: from 13 s (8 atoms, 240 k-points) to 69 s (48 atoms, 42 k-points) on 16 vCPUs (AMD EPYC), summing to 61 min.", "Our DFT code, r²SCAN DFPT permittivity and Born charges with their ground state (8 atoms, 180 k-points, further k-points of its own for the field's response): 63 s on 16 vCPUs (AMD EPYC).", "phonopy, phonon spectrum and thermal properties from given force constants (8 atoms): 3 s on 4 vCPUs (AMD EPYC).", "phonopy, phonon density of states from given force constants (8 atoms): 2 s on 4 vCPUs (AMD EPYC).", "Together these used 16 vCPU-hours."]}}